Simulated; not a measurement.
{"formula": "BeGeSb2", "space_group": "I-42d", "property": "surface energy and band edges", "of": {"face": "(1 1 0)", "termination": "Sb, with BeGe at 0.12 Å beneath it as cut"}, "method": {"name": "r²SCAN+rVV10 on a slab, with HSE06 for the band edges that are marked so", "program": "dft", "known_error": "In our tests on ten faces, ionisation energies were on average 0.4 eV off in HSE06 and 0.8 in r²SCAN, and up to 1.1 and 1.7 too low (MgO), and seven faces' affinities 0.3 and 0.4 eV off on average, and up to 0.9 and 1.2; the surface energy is untested."}, "notes": ["The band edges given are the crystal's own.", "The surface stress is rough: in our test on one face of a metal, it went from 0.8 to 1.9 N/m with the mesh and the thickness.", "The cut breaks 4.1 Be–Sb (2.44 Å) and 4.1 Ge–Sb (2.64 Å) bonds per nm², for the two new faces together.", "The slab is bare and stoichiometric. A learned potential (PET-OMat) chose its cut and starting positions, from which r²SCAN+rVV10 relaxed it, with its middle held. A reconstruction may have been missed.", "The remaining notes are on the crystal's structure and ground state.", "With spin–orbit coupling a gap in r²SCAN+rVV10 is usually too narrow, so it needn't be nearer the real one than the gap without."], "caution": "Some of these results are doubtful; see the notes after them.", "values": {"surface_energy_J_per_m2": 0.9, "ionisation_energy_eV": 4.72, "electron_affinity_eV": 4.55, "ionisation_energy_hse06_eV": 4.84, "electron_affinity_hse06_eV": 4.33, "work_function_eV": 4.79, "gap_at_face_eV": 0.0, "tensile_surface_stress_averaged_over_directions_N_per_m": 0.5, "outer_atoms_move_out_from_slab_middle_A": {"Sb": 0.11}}, "structure": {"cell": {"a": 5.845, "c": 11.744}, "sites": [["Be", "4a", 0, 0, 0], ["Ge", "4b", 0, 0, 0.5], ["Sb", "8d", 0.22, 0.25, 0.125]], "relaxed_in": "r²SCAN+rVV10", "starting_structure": "a calculated one from the Alexandria database", "slab": {"atoms": 40, "thickness_A": 20.7, "surface_cell": {"a": 7.18, "b": 7.18, "gamma": 109.7}}}, "ground_state": {"method": "r²SCAN+rVV10", "program": "dft", "energy_above_hull_meV_per_atom": 15, "magnetic_order": "none"}, "notes_on_the_results": {"notes": ["The face has states of its own at the Fermi level. Moments or a larger reconstruction could open a gap and lower the energy.", "HSE06 was run on a mesh that is coarse for a slab with no gap, so its band edges are less sure.", "The values leave out spin–orbit coupling, which takes the crystal's gap from 0.17 to 0.00 eV, and can move both band edges. If it inverts the bands, the real face may have states that cross the gap.", "The remaining notes are on the crystal's structure and ground state.", "In r²SCAN+rVV10, a gap as narrow as this crystal's is often half the real one, or less."]}, "run_times": {"this_property": ["The learned potential PET-OMat, first guess at the structure, which DFT may not use (8 atoms): 12 s on 4 vCPUs (AMD EPYC).", "The learned potential PET-OMat, screening and relaxations of candidate slabs, 4 runs (at most 128 atoms): from 40 s (1 face) to 4.9 min (13 faces) on 16 vCPUs (AMD EPYC), summing to 7.7 min.", "r²SCAN+rVV10 single point, 26 runs: from 14 s (16 atoms, 84 k-points) to 3.0 min (64 atoms, 40 k-points, cell with vacuum) on 16 vCPUs (AMD EPYC), summing to 24 min.", "r²SCAN+rVV10 single point, 5 runs: from 14 s (8 atoms, 150 k-points) to 31 s (16 atoms, 105 k-points) on 4 vCPUs (AMD EPYC), summing to 2.0 min.", "r²SCAN+rVV10 single point, 2 runs (8 atoms): 56 s (1,024 k-points) and 1.9 min (1,120 k-points) on 4 vCPUs.", "r²SCAN+rVV10 single point (24 atoms, 64 k-points, cell with vacuum): 44 s on 16 vCPUs (AMD EPYC).", "r²SCAN+rVV10 relaxation in a fixed cell, 11 runs (cell with vacuum): from 25 s (24 atoms, 16 k-points, 5 steps) to 3.7 min (64 atoms, 24 k-points, 4 steps) on 16 vCPUs (AMD EPYC), summing to 15 min.", "r²SCAN+rVV10 single point with band energies, 3 runs (64 atoms, cell with vacuum): from 2.3 min (15 k-points, bands at 18 k-points) to 3.4 min (40 k-points, bands at 17 k-points) on 16 vCPUs (AMD EPYC), summing to 8.1 min.", "r²SCAN+rVV10 single point with band energies, 2 runs (8 atoms, bands at 1 k-point): 7 s (75 k-points) and 10 s (5×5×5 k-mesh) on 4 vCPUs (AMD EPYC).", "HSE06 single point with band energies, 2 runs (8 atoms, 75 k-points): 16 s (bands at 2 k-points) and 23 s (bands at 3 k-points) on 16 vCPUs (AMD EPYC).", "HSE06 single point, 5 runs (cell with vacuum): from 68 s (24 atoms, 9 k-points) to 4.0 min (48 atoms, 6 k-points) on 16 vCPUs (AMD EPYC), summing to 12 min.", "r²SCAN+rVV10 relaxation in a fixed cell (24 atoms, 16 k-points, cell with vacuum, 4 steps): 1.8 min on 4 vCPUs (Intel Xeon 6975P-C).", "r²SCAN+rVV10 relaxation in a fixed cell (24 atoms, 36 k-points, cell with vacuum, 4 steps): 5 s on one H100 GPU.", "Together these used 19 vCPU-hours and 5 s of an H100.", "These runs were for 7 cuts of its faces together."]}}